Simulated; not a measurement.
{"material": "amorphous As₃₅Sb₁₄Se₅₁", "family": "chalcogenide glasses", "design": {"Ge": 0, "As": 35, "Sb": 14, "Si": 0, "Ga": 0, "chalcogens": {"Se": 100}}, "nominal_atomic_percent": {"As": 35, "Sb": 14, "Se": 51.0}, "method": "One small cell of this glass, which a learned potential quenched from the melt. r²SCAN-D3 in the DFT code relaxed the atoms without spin, in a cell whose volume the potential had set, and HSE06 was run on the result. A gap lies between a cell's highest filled and lowest empty levels at Γ. The gap without tail states leaves about four orbitals per hundred atoms out of each band. The formation energy is from the elements' crystals, with no correction. The quench is many orders of magnitude faster than any real melt's, and the glass has no hydrogen or pores, so a deposited film may be denser or lighter. This composition may crystallise or unmix when it is really melted. In tests r²SCAN-D3 lowered the potential's resting cells by 20 to 75 meV/atom, so the potential's structures are approximate. No glass with Sb and without Ge was compared with measurements. In such selenides this potential has given Sb four Se at 2.72 Å, where measured Ge–Ga–Sb–Se glasses have three at 2.58 Å, so this network may be its artefact.", "check_against_measurements": "None of these values has been checked against measurements.", "atoms_in_the_cell": {"As": 27, "Sb": 11, "Se": 40}, "shows_crystalline_order": false, "formation_energy_ev_per_atom": -0.056, "r2scan_gap_ev": 0.759, "r2scan_gap_without_tail_states_ev": 1.581, "hse06_gap_ev": 1.093, "hse06_gap_without_tail_states_ev": 1.996, "relaxation": {"converged": true, "steps": 21, "energy_change_ev": -3.706, "largest_force_left_ev_per_angstrom": 0.054}, "structure_from_the_learned_potential": {"cubic_cell_side_angstrom": 13.325, "positions_angstrom": {"As": [[0.007, 8.868, 1.537], [10.79, 6.585, 5.288], [11.176, 4.562, 3.835], [8.889, 2.936, 5.816], [5.162, 7.853, 4.83], [3.478, 8.119, 10.821], [10.389, 0.481, 1.588], [11.069, 6.576, 9.609], [11.199, 8.398, 12.352], [1.867, 11.388, 6.527], [0.155, 5.204, 3.093], [0.258, 6.271, 9.523], [5.103, 3.703, 3.317], [5.104, 8.924, 12.611], [6.556, 2.121, 0.665], [12.413, 11.275, 4.018], [12.584, 2.509, 13.309], [12.269, 3.27, 5.651], [12.488, 9.273, 8.334], [7.584, 2.951, 10.197], [5.543, 5.502, 13.134], [4.548, 8.778, 7.057], [4.521, 3.492, 0.884], [6.823, 1.635, 8.173], [7.506, 3.378, 2.602], [5.158, 2.652, 11.092], [0.544, 10.584, 10.012]], "Sb": [[6.927, 6.004, 7.548], [10.409, 2.999, 9.394], [5.193, 0.089, 1.773], [8.864, 13.01, 10.985], [8.085, 8.948, 10.64], [2.972, 12.67, 11.843], [1.34, 0.856, 4.153], [1.826, 3.208, 10.688], [3.085, 7.476, 1.75], [8.797, 9.325, 3.28], [7.025, 11.335, 5.868]], "Se": [[1.366, 11.614, 3.409], [6.821, 9.354, 7.586], [12.608, 0.183, 0.659], [0.347, 4.01, 8.681], [12.761, 11.191, 6.697], [11.81, 10.332, 0.389], [5.265, 0.29, 10.929], [1.134, 4.161, 5.07], [2.868, 8.135, 4.275], [10.879, 4.824, 11.25], [1.218, 0.713, 10.452], [6.209, 10.634, 11.401], [3.669, 9.933, 0.896], [5.632, 6.782, 1.873], [11.152, 0.877, 10.744], [6.144, 9.928, 3.767], [1.256, 8.787, 11.496], [2.882, 0.733, 0.727], [9.946, 10.723, 10.262], [8.881, 8.142, 13.011], [8.569, 7.006, 4.501], [7.136, 5.292, 10.043], [9.047, 1.039, 7.345], [4.601, 1.421, 3.944], [4.346, 6.48, 7.709], [6.546, 3.468, 6.523], [10.255, 5.505, 7.504], [1.91, 0.452, 6.675], [0.668, 7.597, 7.529], [10.333, 2.792, 0.812], [3.338, 6.046, 12.105], [8.782, 12.546, 0.267], [3.901, 3.14, 9.114], [8.256, 1.543, 3.943], [12.232, 6.913, 0.65], [9.479, 10.74, 5.336], [12.355, 8.882, 3.751], [0.865, 3.422, 1.623], [2.599, 10.867, 8.829], [12.061, 1.165, 4.486]]}}, "structure_relaxed_by_dft": {"cubic_cell_side_angstrom": 13.325, "positions_angstrom": {"As": [[0.011, 8.353, 1.724], [11.039, 6.627, 5.511], [11.451, 4.642, 4.048], [8.948, 3.131, 5.383], [5.669, 8.425, 4.7], [3.237, 7.622, 10.648], [10.468, 0.528, 1.93], [10.712, 6.613, 10.469], [11.006, 8.286, 12.337], [1.889, 11.117, 6.694], [0.543, 5.144, 3.642], [13.17, 6.032, 10.191], [4.79, 3.422, 3.092], [5.059, 8.516, 12.197], [6.392, 2.014, 0.311], [12.741, 11.47, 2.867], [12.565, 2.633, 0.284], [12.214, 3.131, 5.897], [12.412, 9.142, 8.622], [7.115, 2.796, 9.664], [5.448, 5.395, 13.148], [5.207, 9.489, 6.902], [4.304, 3.315, 0.631], [6.591, 1.431, 7.763], [7.14, 3.328, 2.267], [4.84, 2.588, 10.74], [0.562, 10.351, 10.211]], "Sb": [[7.486, 6.249, 7.23], [10.039, 3.127, 9.807], [5.137, 13.206, 1.35], [8.596, 13.089, 11.406], [8.046, 9.144, 10.496], [2.83, 12.538, 11.622], [1.459, 0.896, 4.38], [1.513, 2.949, 10.833], [3.292, 7.31, 1.958], [9.483, 9.484, 3.2], [7.484, 11.924, 5.559]], "Se": [[1.665, 11.699, 3.535], [7.539, 9.981, 7.3], [12.626, 0.26, 0.725], [12.883, 3.721, 9.21], [12.797, 10.807, 6.977], [12.826, 10.45, 0.661], [4.934, 0.209, 10.428], [1.205, 3.893, 5.611], [3.329, 8.572, 4.23], [10.163, 4.746, 11.856], [0.89, 0.475, 10.477], [5.976, 10.534, 11.256], [3.848, 9.517, 0.648], [5.762, 6.511, 1.997], [10.844, 0.987, 10.99], [6.678, 10.267, 3.462], [1.197, 8.536, 11.655], [2.743, 0.525, 0.522], [9.796, 11.044, 10.315], [8.673, 8.346, 12.925], [8.98, 7.175, 4.296], [6.92, 5.228, 9.562], [8.812, 1.146, 7.119], [4.617, 1.057, 3.627], [4.941, 7.386, 7.886], [6.834, 4.142, 5.763], [10.152, 5.378, 7.357], [2.051, 0.202, 6.851], [0.367, 7.159, 8.113], [10.363, 2.832, 1.214], [3.172, 5.851, 12.324], [8.848, 12.562, 0.658], [3.345, 3.338, 8.999], [8.112, 1.618, 3.634], [11.776, 6.808, 0.741], [9.921, 11.379, 4.959], [12.352, 9.122, 3.839], [0.919, 3.797, 1.666], [2.604, 10.444, 8.942], [12.123, 1.029, 4.694]]}}, "run_times": ["a learned potential's quench at 0.5 K/ps in LAMMPS, 4 melts to a run, 4 runs (400 atoms): 4,389 to 7,988 s each on 4 vCPUs (AMD EPYC, Intel Xeon).", "a learned potential's quench of 6 small cells in LAMMPS (78 atoms): 213 s on 4 vCPUs (AMD EPYC).", "r²SCAN-D3 relaxation, 6 runs (77 to 81 atoms): 113 to 567 s each on 16 vCPUs (AMD EPYC, Intel Xeon).", "r²SCAN-D3 single point, 6 runs (77 to 81 atoms): 9 to 23 s each on 16 vCPUs (AMD EPYC, Intel Xeon).", "HSE06 single point, 6 runs (77 to 81 atoms): 29 to 71 s each on 16 vCPUs (AMD EPYC, Intel Xeon)."]}